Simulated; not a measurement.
{"formula": "BaEu2ZnO5", "space_group": "Pnma", "property": "permittivity and refractive index", "units": {}, "notes": ["The starting structure is a measured one from the Crystallography Open Database, with 36 atoms in the primitive cell.", "Each ground state has the lowest of a few collinear magnetic orders, which needn't be the real crystal's.", "A method without structure_from relaxed the crystal itself. Its time sums all of its runs on this crystal, with any search of magnetic orders. A method with structure_from starts from that ground state, whose runs its time leaves out, and so does one with relaxed_again_from, which then relaxes the crystal by its own method. Runs on elements and free atoms, which many crystals share, are mostly left out too. Machines differ, so like runs' times can differ severalfold. K-points are counted before symmetry."], "calculated": {"functionals with a Hubbard U": [{"method": "PBEsol+U", "program": "dft", "relaxed_again_from": "r²SCAN", "calculation": "the dielectric response", "magnetic_order_of_its_ground_state": "ferromagnetic", "qualified_as": {"static permittivity": "on the crystal relaxed again in that, with a U of 8.8 eV on Eu", "electronic permittivity": "on the crystal relaxed again in that, with a U of 8.8 eV on Eu", "refractive index": "of the electrons alone, at long wavelengths, on the crystal relaxed again in that, with a U of 8.8 eV on Eu", "birefringence": "of the electrons alone, at long wavelengths, on the crystal relaxed again in that, with a U of 8.8 eV on Eu; in size"}, "values": {"static permittivity": 23.8, "electronic permittivity": 4.81, "refractive index": 2.19, "birefringence": 0.0349}, "details": {"static permittivity": "a mean over directions, with 22 along a, 27.9 along b and 21.6 along c of the calculated Pnma cell", "electronic permittivity": "a mean over directions, with 4.89 along a, 4.8 along b and 4.73 along c of the calculated Pnma cell", "refractive index": "a mean over directions, with 2.21 along a, 2.19 along b and 2.18 along c of the calculated Pnma cell"}, "vCPU_hours": 40, "longest_run": "PBEsol+U DFPT Γ-point phonons, permittivity and Born charges with their ground state (36 atoms, 36 k-points, 144-point k-mesh for the field's response in a reduced basis, spin-polarised): 71 min on 32 vCPUs (AMD EPYC)", "notes_on_the_results": {"notes": ["The U on europium was fitted here to EuO's measured band gap, on which the electrons' permittivity depends, though not to any measured permittivity."]}}], "hybrid functionals": [{"method": "HSE06", "program": "dft", "structure_from": "HSE06", "calculation": "the dielectric response", "magnetic_order_of_its_ground_state": "antiferromagnetic", "qualified_as": {"refractive index": "of the electrons alone, at long wavelengths", "birefringence": "of the electrons alone, at long wavelengths; in size"}, "values": {"electronic permittivity": 4.19, "refractive index": 2.05, "birefringence": 0.0278}, "details": {"electronic permittivity": "a mean over directions, with 4.25 along a, 4.19 along b and 4.13 along c of the calculated Pnma cell", "refractive index": "a mean over directions, with 2.06 along a, 2.05 along b and 2.03 along c of the calculated Pnma cell"}, "vCPU_hours": 708, "longest_run": "HSE06 DFPT Γ-point phonons with their ground state, unfinished (72 atoms, 4 k-points, spin-polarised): 15 h on 32 vCPUs (Intel Xeon)"}, {"method": "PBE0", "program": "dft", "structure_from": "PBE0", "calculation": "the dielectric response", "magnetic_order_of_its_ground_state": "antiferromagnetic", "qualified_as": {"refractive index": "of the electrons alone, at long wavelengths", "birefringence": "of the electrons alone, at long wavelengths; in size"}, "values": {"electronic permittivity": 4.16, "refractive index": 2.04, "birefringence": 0.0269}, "details": {"electronic permittivity": "a mean over directions, with 4.22 along a, 4.16 along b and 4.11 along c of the calculated Pnma cell", "refractive index": "a mean over directions, with 2.05 along a, 2.04 along b and 2.03 along c of the calculated Pnma cell"}, "vCPU_hours": 676, "longest_run": "PBE0 DFPT Γ-point phonons with their ground state, unfinished (72 atoms, 4 k-points, spin-polarised): 15 h on 32 vCPUs (AMD EPYC)"}]}, "without_a_value": [{"methods": ["the dielectric response, on HSE06+D3"], "why": "It gave no result. The electrons, or their response, did not reach self-consistency."}, {"methods": ["the dielectric response, on HSEsol"], "why": "It gave no result. It was stopped before it finished. "}, {"methods": ["the dielectric response, on B3LYP"], "why": "It gave no result. It was stopped before it finished. "}, {"methods": ["the dielectric response, on r²SCANh", "the dielectric response, on r²SCAN0"], "why": "It gave no result. The electrons did not reach self-consistency."}, {"methods": ["the dielectric response, on LDA"], "why": "Our set-up doesn't run it: A permittivity needs an insulator, and this crystal has no gap, or almost none. That goes by its ground state in LDA, and not by the real crystal."}, {"methods": ["the dielectric response, on PBEsol"], "why": "Our set-up doesn't run it: A permittivity needs an insulator, and this crystal has no gap, or almost none. That goes by its ground state in PBEsol, and not by the real crystal."}, {"methods": ["the dielectric response, on RPBE"], "why": "Our set-up doesn't run it: A permittivity needs an insulator, and this crystal has no gap, or almost none. That goes by its ground state in RPBE, and not by the real crystal."}, {"methods": ["the dielectric response, on revPBE"], "why": "Our set-up doesn't run it: A permittivity needs an insulator, and this crystal has no gap, or almost none. That goes by its ground state in revPBE, and not by the real crystal."}, {"methods": ["the dielectric response, on BLYP"], "why": "Our set-up doesn't run it: A permittivity needs an insulator, and this crystal has no gap, or almost none. That goes by its ground state in BLYP, and not by the real crystal."}, {"methods": ["the dielectric response, on revPBE+D3"], "why": "Our set-up doesn't run it: A permittivity needs an insulator, and this crystal has no gap, or almost none. That goes by its ground state in revPBE+D3, and not by the real crystal."}, {"methods": ["the dielectric response, on r²SCAN+rVV10"], "why": "It ran, and gave no value of this that we count. Its report says: In r²SCAN+rVV10 the gap is under 0.3 eV."}, {"methods": ["the dielectric response, on r²SCAN+D3"], "why": "It ran, and gave no value of this that we count. Its report says: In r²SCAN+D3 the gap is under 0.3 eV."}, {"methods": ["the dielectric response, on r²SCAN+D4"], "why": "It ran, and gave no value of this that we count. Its report says: In r²SCAN+D4 the gap is under 0.3 eV."}, {"methods": ["the dielectric response, on PBE"], "why": "Our set-up doesn't run it: A permittivity needs an insulator, and this crystal has no gap, or almost none. That goes by its ground state in PBE, and not by the real crystal."}, {"methods": ["the dielectric response, on PBE+D3"], "why": "Our set-up doesn't run it: A permittivity needs an insulator, and this crystal has no gap, or almost none. That goes by its ground state in PBE+D3, and not by the real crystal."}]}